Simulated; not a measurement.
{"formula": "Ti3Cu4Al2", "space_group": "P-3m1", "property": "orbital make-up of the electronic states", "method": {"name": "r²SCAN, with Löwdin's projections of the states", "program": "our DFT code", "known_error": "In our tests on 61 crystals, our DFT code and VASP agreed within 0.05 eV on a centre and 1 point on a share nine times in ten, but another choice of orbitals often changes a share by 10 to 60% of itself, and typically moves a centre by 0.1 eV, or by 0.3 for an early metal's d and 0.7 for a metal's p."}, "notes": ["Our DFT code projects the states on free atoms' orbitals, made orthogonal by Löwdin's method, and our own script averages over energy, so counts and shares are approximate.", "A shell's centre is the mean energy of the middle 80% of its filled states, over all its element's atoms, and its marks are the means around their 10% and 90% points. Its count includes its share of the bonds, so a formally empty shell has one too.", "Energies are from the Fermi level, and states are counted down to −12 eV, or −17 for Ti 3d and Al 3p. A shell may have gaps between its marks, so its centre is a mean and needn't be a level. Weight in a distant band can pull a mark far out, and the centre too.", "Densities of states are of both spins, and are converged to about 5%, except beside narrow peaks and in dips. Those at the Fermi level are averaged over about 0.1 eV, so beside a steep edge they take in its tail.", "The rest of the states lies in shells that aren't named, such as most elements' outer s, or in no orbital, as between the atoms. Most metals' empty p shells aren't projected on, so their neighbours' counts and shares take in part of that weight.", "The remaining notes are on the crystal's structure and ground state.", "r²SCAN can give a metal moments that are too large, or that the real one lacks, and can choose the wrong order."], "caution": "The crystal's structure or ground state is in some doubt; see the notes after the results.", "values": {"filled_shells": {"Ti 3d": {"electrons_per_atom": 3.0, "centre_eV": -1.95, "lower_mark_eV": -4.8, "upper_mark_eV": -0.4}, "Cu 3d": {"electrons_per_atom": 9.7, "centre_eV": -3.81, "lower_mark_eV": -4.6, "upper_mark_eV": -2.7}, "Al 3p": {"electrons_per_atom": 2.9, "centre_eV": -3.29, "lower_mark_eV": -6.2, "upper_mark_eV": -1.0}}, "states_at_the_fermi_level_per_eV_per_atom": 0.32, "mean_states_per_eV_per_atom_in_ranges_from_the_fermi_level": {"−1.5 to 0 eV": 0.58, "−0.3 to 0 eV": 0.39, "0 to 0.3 eV": 0.43, "0 to 1.5 eV": 0.75}, "shares_at_the_fermi_level_percent": {"Ti 3d": 68, "Cu 3d": 10, "Al 3p": 8, "the rest": 14}, "states_at_the_fermi_level_per_eV_per_atom_of_its_element": {"Ti 3d": 0.65, "Cu 3d": 0.073, "Al 3p": 0.12}}, "structure": {"cell": {"a": 4.263, "c": 7.957}, "sites": [["Ti", "1a", 0, 0, 0], ["Ti", "2d", "1/3", "2/3", 0.4227], ["Cu", "2c", 0, 0, 0.3375], ["Cu", "2d", "1/3", "2/3", 0.0961], ["Al", "2d", "1/3", "2/3", 0.7782]], "relaxed_in": "r²SCAN", "starting_structure": "a calculated one from the Alexandria database"}, "ground_state": {"method": "r²SCAN", "program": "our DFT code", "energy_above_hull_meV_per_atom": 27, "magnetic_order": "antiferromagnetic", "kind_of_order_is_decided_in_this_method": false}, "notes_on_the_results": {"notes": ["Within 1.5 eV of the Fermi level the density of states, per eV and atom and averaged over about 0.1 eV, is highest (1.29) at +1.05 eV. Within 1.5 eV of the Fermi level it is lowest (0.32) at −0.05 eV.", "The remaining notes are on the crystal's structure and ground state.", "The magnetic order is undecided, since the lowest states are too close to rank with confidence."]}, "run_times": {"this_property": ["Our DFT code, r²SCAN single point with density of states (18 atoms, 300 k-points, 1,620-point k-mesh for the density of states, spin-polarised): 43 s on 16 vCPUs (AMD EPYC)."]}}